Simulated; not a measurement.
{"step": "BH3* + Br* → BH2* + HBr*", "covered_by": "Br*, 7 in the cell, or 6.3 a nm²", "face": "Mo(321)", "about": "Part of a network of reactions for the thermal atomic layer deposition of Mo on itself. The slab was cut from the crystal at rev-vdW-DF2's lattice (a = 3.149 Å), and is 8.2 Å thick, with its lowest 45% of atoms held. It has narrow (110) terraces, between close-packed steps. In rev-vdW-DF2's tests of this slab with Cl, CO and an adatom, a finer k-mesh than the energies' moved an energy of adsorption by up to 0.02 eV (0.9%), a wider cell (where the site was the same) by 0.010 eV (0.5%), and more held layers by 0.007 eV (0.4%), where the percentages are of those energies' mean size.", "method": "Plane-wave PAW DFT in our DFT code. rev-vdW-DF2 made the structures and vibrations, from starts that learned potentials proposed, and r²SCAN+rVV10, optB88-vdW and RPBE are single points on those structures. optB88-vdW is close kin to rev-vdW-DF2, so their agreement shows little. RPBE has no dispersion, so it binds large fragments too weakly, to the slab and to each other. A star marks what is adsorbed. Energies are electronic, with no zero-point energy unless they say so. PET-MAD ran with D3 dispersion. The slab is Mo66, with its lowest 30 atoms held, in a cell of 1.11 nm² by 22.5 Å, with a dipole correction. Its k-mesh is 2×2 shifted for structures and 3×3 for energies, which are extrapolated from a Gaussian smearing of 0.2 eV. Each energy had a search for lower electronic states. rev-vdW-DF2's also tested for a magnet, and the other methods have spin only where it found one. In a bond or a structure the slab's atoms are marked (s) and the layer's (l), and z is from the slab's highest atom under the layer alone. Atoms count as bonded within 1.22 times the sum of their covalent radii plus 0.1 Å, and hollows of different stacking aren't told apart. Wavenumbers are with the slab held still, so by the reduced mass the stretch of a bond to one of its atoms is too low, by up to about half where that atom is much the lighter. The layer is held still too, so the stretch of a heavy atom's bond to one of its light atoms can be several times too low. The layer's copies are spectators, and whatever the equation names is added to them. Every structure has that same count, which stay whole on the slab but are arranged anew, and its energy is taken against the layer alone, as its own search arranged it, which needn't be the lowest way. What is added can squeeze the spectators into the rest of a small cell, which can cost more than on a wide face at this coverage. Only a metal atom that is added, bare or in a complex, may bond to spectators, and not if one of its ligands is their like. Any other bond to one counts as another species, and so as another step. Whether such a layer would form, or last at a process's temperature, isn't tested here. Each reactant and product is at its lowest found, in a cell of its own with the whole layer.", "the_layer_alone_in_rev-vdW-DF2": {"copies_by_their_bonds": {"Br to 3 Mo": 4, "Br to 2 Mo": 3}}, "search": "The learned potential PET-MAD began 36 scans and 80 guesses with the bonds half made, and refined the lowest.", "known_errors": ["Against 15 barriers of small molecules on Ru, Rh, Ir and NiAl, derived from measurements (three are those of functionals that match molecular beams, one of them RPBE), the mean absolute error was 0.41 eV (46% of the mean size) in rev-vdW-DF2, 0.50 (55%) in r²SCAN+rVV10, 0.35 (39%) in optB88-vdW and 0.16 (18%) in RPBE. On average rev-vdW-DF2 put the 7 from the gas 0.56 eV (77%) too low, the 5 splittings on the surface 0.29 eV (31%) too low and the 3 recombinations 0.28 eV (22%) too high. In rev-vdW-DF2, 29 differences between them of over 0.2 eV (0.87 on average) were 58% off, and 86% had the right sign. So rev-vdW-DF2 missed our pass mark (0.2 eV and 25%, with differences under 50% off and 85% right in sign). RPBE met it. Trends between faces are barely tested. No measured case had a halogen, a precursor or a large ligand, or was on Mo or a silicide.", "That check is of clean faces. Among spectators only two values were checked, water's binding among O on Ru and CO's barrier to burning among O on Rh (with 0.44 of a layer, against the measured 0.5), and the mean absolute error was 0.18 eV (20% of the mean size) in rev-vdW-DF2, 0.33 (37%) in r²SCAN+rVV10, 0.18 (21%) in optB88-vdW and 0.27 (30%) in RPBE. These are too few for a pass.", "A lower arrangement may exist. A fragment that is no step's reactant has seldom had such a start.", "Of 161 random states and tops on covered faces, a search twice as long from another seed found one lower by over 0.1 eV for 29 (18%), by 1.12 eV at most, and only a higher one for 25. It found one for 1 of the 2 that had none.", "In 14 random cases with no spin in the narrower cells, VASP's r²SCAN+rVV10 gave the saddles' heights over their two ends within 0.008 eV of this program's on average (1.0% of their mean size), and 0.04 eV at worst."], "outcome": "Its barrier is unknown, which doesn't show that the step is slow. The search with the potential found no path from these reactants to these products. That may mean that the layer leaves it no room or reacts with it, or only that the search failed.", "reaction_energy_eV": {"covered": {"rev-vdW-DF2": 1.51, "r²SCAN+rVV10": 1.67, "optB88-vdW": 1.43, "RPBE": 0.96, "range": "0.71 eV, 51% of their mean size (0.24 eV without RPBE)", "signs": "agree"}, "clean": {"rev-vdW-DF2": 2.09, "r²SCAN+rVV10": 2.26, "optB88-vdW": 2.12, "RPBE": 2.07}}, "notes": ["HBr* is bound differently on the clean face (Br to 2 Mo), so the two faces' values are of unlike states."], "run_times": ["a search for a fragment's layers with the learned potential PET-MAD (80 atoms): 1,200 s on 16 vCPUs (AMD EPYC).", "anneals by molecular dynamics, and relaxations with a learned potential, and not DFT (73 atoms): 96 s on one shared H100.", "relaxations with a learned potential, and not DFT (73 atoms): 1 s on one shared H100.", "rev-vdW-DF2 relaxation of a slab in our DFT code, 4 runs (73 atoms): 66 to 90 s each on 16 vCPUs (AMD EPYC).", "rev-vdW-DF2 single point on a slab in our DFT code, with a search for lower electronic states (73 atoms): 418 s on 16 vCPUs (AMD EPYC).", "a search for a fragment's poses with the learned potential PET-MAD (70 atoms): 90 s on 16 vCPUs (Intel Xeon).", "a search for a step's saddles with the learned potential PET-MAD, 2 runs (71 to 78 atoms): 1,046 to 2,494 s each on 16 vCPUs (AMD EPYC, Intel Xeon).", "a search for a fragment's poses among spectators with the learned potential PET-MAD (77 atoms): 136 s on 16 vCPUs (AMD EPYC)."]}